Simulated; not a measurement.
{"formula": "Y6Sb2Te3S", "space_group": "C2/m", "property": "orbital make-up of the electronic states", "method": {"name": "r²SCAN+rVV10, with Löwdin's projections of the states", "program": "our DFT code", "known_error": "In our tests on 61 crystals, our DFT code and VASP agreed within 0.05 eV on a centre and 1 point on a share nine times in ten, but another choice of orbitals often changes a share by 10 to 60% of itself, and typically moves a centre by 0.1 eV, or by 0.3 for an early metal's d and 0.7 for a metal's p."}, "notes": ["Our DFT code projects the states on free atoms' orbitals, made orthogonal by Löwdin's method, and our own script averages over energy, so counts and shares are approximate.", "A shell's centre is the mean energy of the middle 80% of its filled states, over all its element's atoms, and its marks are the means around their 10% and 90% points. Its count includes its share of the bonds, so a formally empty shell has one too.", "Energies are from the Fermi level, and states are counted down to −17 eV. A shell may have gaps between its marks, so its centre is a mean and needn't be a level. Weight in a distant band can pull a mark far out, and the centre too.", "Densities of states are of both spins, and are converged to about 5%, except beside narrow peaks and in dips. Those at the Fermi level are averaged over about 0.1 eV, so beside a steep edge they take in its tail.", "The rest of the states lies in shells that aren't named, such as most elements' outer s, or in no orbital, as between the atoms. Most metals' empty p shells aren't projected on, so their neighbours' counts and shares take in part of that weight.", "The d shell of Y is wide enough to take in part of the neighbours' states, so its weight in the filled states and at the Fermi level can be too high.", "These states are calculated without spin–orbit coupling, which would split Sb 5p and Te 5p."], "values": {"filled_shells": {"Y 4d": {"electrons_per_atom": 2.1, "centre_eV": -3.36, "lower_mark_eV": null, "upper_mark_eV": -0.4}, "Sb 5s": {"electrons_per_atom": 1.5, "centre_eV": -10.07, "lower_mark_eV": -10.4, "upper_mark_eV": -9.2}, "Sb 5p": {"electrons_per_atom": 3.9, "centre_eV": -3.12, "lower_mark_eV": -4.7, "upper_mark_eV": -2.2}, "Te 5s": {"electrons_per_atom": 1.6, "centre_eV": -12.63, "lower_mark_eV": -13.0, "upper_mark_eV": -12.1}, "Te 5p": {"electrons_per_atom": 4.6, "centre_eV": -4.27, "lower_mark_eV": -5.4, "upper_mark_eV": -2.9}, "S 3p": {"electrons_per_atom": 4.6, "centre_eV": -5.61, "lower_mark_eV": -6.2, "upper_mark_eV": -4.5}}, "states_at_the_fermi_level_per_eV_per_atom": 0.3, "mean_states_per_eV_per_atom_in_ranges_from_the_fermi_level": {"−1.5 to 0 eV": 0.22, "−0.3 to 0 eV": 0.26, "0 to 0.3 eV": 0.41, "0 to 1.5 eV": 0.67}, "shares_at_the_fermi_level_percent": {"Y 4d": 85, "Te 5p": 5, "Sb 5p": 3, "S 3p": 1, "the rest": 6}, "states_at_the_fermi_level_per_eV_per_atom_of_its_element": {"Y 4d": 0.5, "Sb 5s": 0.004, "Sb 5p": 0.053, "Te 5s": 0.004, "Te 5p": 0.057, "S 3p": 0.028}}, "structure": {"cell": {"a": 18.797, "b": 4.261, "c": 8.612, "beta": 103.99}, "sites": [["Y", "4i", 0.149, 0, 0.5786], ["Y", "4i", 0.167, 0, 0.0764], ["Y", "4i", 0.4998, 0, 0.2859], ["Sb", "4i", 0.334, 0, 0.1693], ["Te", "2a", 0, 0, 0], ["Te", "4i", 0.3292, 0, 0.6633], ["S", "2c", 0, 0, 0.5]], "relaxed_in": "r²SCAN+rVV10", "starting_structure": "a calculated one from the Alexandria database"}, "ground_state": {"method": "r²SCAN+rVV10", "program": "our DFT code", "energy_above_hull_meV_per_atom": 34, "magnetic_order": "none"}, "notes_on_the_results": {"notes": ["Part of Y 4d lies far down, among the s bands, which pull its lower mark down to −8.9 eV, so that isn't given as a value.", "Within 1.5 eV of the Fermi level the density of states, per eV and atom and averaged over about 0.1 eV, is highest (1.15) at the upper end of that range. Within 1.5 eV of the Fermi level it is lowest (0.038) at the lower end of that range."]}, "run_times": {"this_property": ["Our DFT code, r²SCAN+rVV10 single point with density of states (12 atoms, 405 k-points, 2,048-point k-mesh for the density of states): 1.9 min on 16 vCPUs (AMD EPYC)."]}}